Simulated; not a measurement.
{"reaction": "Y(iBu)3 → YH(iBu)2 + Me2C=CH2", "what": "β-Hydride elimination from iBu in triisobutylyttrium, in the gas", "ligands": {"iBu": "isobutyl"}, "about": "Each species is calculated as one uncharged molecule in vacuum, in its lowest form found, whatever its form in a real solid, liquid or vapour. Molecules are chosen to fill series, and some have never been made.", "series": ["β-Hydride elimination from iBu in M(iBu)3, in the gas", "β-Hydride elimination from X in YX3, in the gas"], "method": {"program": "The DFT code, in Gaussian basis sets, with all electrons and scalar relativity (X2C).", "structures": "Shapes, conformers and spins were searched with the learned potential OrbMol-v2. The lowest few of each spin were then relaxed in PBE0-D3(BJ), which also gave the harmonic vibrations. That used x2c-TZVPPall on C and H, and the energies' basis on other atoms.", "energies": "Single points on those structures, each with a search for lower electronic states, in x2c-TZVPPall (quadruple zeta from K on) with added diffuse functions, and with no counterpoise correction. Open shells are unrestricted, and so is a singlet where that lowers it. Each species has the spin that is lowest in ωB97M-V, which is the main method. ωB97M(2) is a double hybrid.", "CCSD(T)": "On restricted Hartree–Fock orbitals, in x2c-TZVPPall, plus MP2's change on going to x2c-QZVPPall with added diffuse functions. Hf to Hg instead have cc-pwCVTZ-PP and cc-pwCVQZ-PP, with core potentials. The valence is correlated, with any shells just under it, and the rest is frozen. It isn't extrapolated to a complete basis.", "thermal_terms": "An ideal gas at 1 bar, of rigid rotors with PBE0-D3(BJ)'s unscaled harmonic vibrations. The entropy of modes under about 100 cm⁻¹ is damped by Grimme's formula. Only one conformer counts, so entropies and free energies of floppy molecules are rough. All the methods share these terms, and the spin–orbit shift.", "charges_and_bond_orders": "Intrinsic charges and spin populations come from the DFT code's own form of intrinsic atomic orbitals, and bond orders are Wiberg–Mayer indices in similar orbitals.", "spin_orbit_coupling": "Its shift is that of self-consistent two-component PBE0, in a triple-zeta basis with spin–orbit core potentials on heavy atoms. A light degenerate radical has its first-order lowering instead, and a free F, Cl or Br atom has its hydride's shift plus that lowering (an atom's from the DFT code's built-in PBE atom)."}, "check_against_measurements": "This kind of step is unchecked, as the check had no such case. On 16 measured enthalpies of reductive elimination (of H2, CH4, SiH4 or a halogen, mostly from groups 13 and 14), ωB97M-V is off by a mean of 11 kJ/mol (3.7%), and passes the marks that were set beforehand.", "check_of_the_search": "Of 139 random reactions that were searched again, with 2.5 times the effort and other random starts, 0 of 263 species and 2 of 32 saddles came out over 4 kJ/mol lower. The largest fall in a barrier was 41 kJ/mol (13%). The reaction enthalpies moved by a mean of 0.1 kJ/mol (0.04%). That leaves out 1 whose repeat hadn't ended.", "products_less_reactants": {"enthalpy_at_298_K_kJ_per_mol": {"ωB97M-V": 96.7, "PBE0-D3(BJ)": 106.1, "r²SCAN-D4": 101.8, "ωB97M(2)": 100.1, "CCSD(T)": 100.1}, "agreement": "The 5 values agree on its sign. They span 9 kJ/mol, or 10% of ωB97M-V's.", "its_parts_kJ_per_mol": {"ωB97M-V electronic energy": 113.4, "spin–orbit shift": 0.0, "PBE0-D3(BJ) zero-point energy": -17.5, "heating to 298 K": 0.9}, "PBE0-D3(BJ)_entropy_at_298_K_J_per_mol_K": 176, "ωB97M-V_Gibbs_energy_at_1_bar_kJ_per_mol": {"298 K": 44, "500 K": 6, "700 K": -34}, "D3(BJ)_dispersion's_part_of_PBE0's_value_kJ_per_mol": 21.6}, "barrier": {"path": "One step, in the reactant's spin, in which a hydrogen moves from the ligand's β carbon to the centre, through a four-membered ring. No other mechanism was searched, and one may be faster.", "search": "It's the lowest found in 48 tries with the learned potential OrbMol-v2, refined in PBE0-D3(BJ). It was followed downhill to both sides in PBE0-D3(BJ) too.", "check_against_measurements": "This reaction counts as unchecked, as the check had too few cases like it. A check on 9 measured activation energies (of β-hydride elimination from alkyls of B, Al and Ga, and of the decay of SiH4, Si2H6 and GeH4) missed its marks, as only 5 gave a saddle in PBE0. With ωB97M-V added for such saddles, 9 of the same cases give one, and ωB97M-V is off by a mean of 10 kJ/mol (6.3%), and most on Si2H6, whose saddle lies under its products. Its changes between like molecules are 83% off, and too few are clear for a verdict.", "notes": ["In enthalpy the saddle lies below the separate products, so parting those takes more than this barrier."], "from_the_separate_reactants_to_the_saddle_without_tunnelling": {"enthalpy_at_298_K_kJ_per_mol": {"ωB97M-V": 60.6, "PBE0-D3(BJ)": 59.0, "r²SCAN-D4": 52.5, "ωB97M(2)": 64.6, "CCSD(T)": 64.3}, "agreement": "The 5 values agree on its sign. They span 12 kJ/mol, or 20% of ωB97M-V's.", "its_parts_kJ_per_mol": {"ωB97M-V electronic energy": 75.2, "spin–orbit shift": 0.0, "PBE0-D3(BJ) zero-point energy": -14.8, "heating to 298 K": 0.2}, "PBE0-D3(BJ)_entropy_at_298_K_J_per_mol_K": 1, "ωB97M-V_Gibbs_energy_at_1_bar_kJ_per_mol": {"298 K": 60, "500 K": 61, "700 K": 61}, "D3(BJ)_dispersion's_part_of_PBE0's_value_kJ_per_mol": 0.6}, "saddle_in_PBE0-D3(BJ)": {"imaginary_wavenumber_cm⁻¹": 424, "breaking": [{"bond": "C–H", "length_Å": 1.967, "order": 0.2}, {"bond": "Y–C", "length_Å": 2.522, "order": 0.35}], "forming": [{"bond": "Y–H", "length_Å": 2.026, "order": 0.55}], "moving_hydrogen's_intrinsic_charge_e": -0.32, "centre's_intrinsic_charge_e": 1.1, "atoms_Å": "Y 0.000 0.000 0.000; C 1.001 3.907 -0.156; C 0.786 2.536 0.472; C 1.574 2.390 1.768; C -0.669 2.136 0.670; H 0.465 3.987 -1.103; H 0.615 4.680 0.513; H 2.060 4.110 -0.344; H 1.292 1.847 -0.277; H 1.224 3.129 2.492; H 1.430 1.407 2.229; H 2.646 2.536 1.614; H -1.017 2.385 1.675; H -1.319 2.638 -0.057; C 0.084 -1.711 -3.355; C -0.688 -0.620 -2.678; C -0.810 0.665 -3.443; C -1.609 -0.924 -1.709; H 0.248 -2.562 -2.694; H 1.047 -1.355 -3.715; H -0.500 -2.063 -4.213; H 0.944 0.030 -1.792; H 0.152 0.989 -3.834; H -1.229 1.465 -2.831; H -1.492 0.502 -4.286; H -2.395 -0.215 -1.456; H -1.722 -1.945 -1.352; C 2.400 -2.603 0.039; C 2.141 -1.421 0.963; C 3.299 -1.214 1.931; C 0.772 -1.511 1.617; H 3.321 -2.478 -0.534; H 2.477 -3.519 0.630; H 1.581 -2.739 -0.673; H 2.213 -0.521 0.270; H 4.247 -1.062 1.407; H 3.124 -0.351 2.575; H 3.398 -2.092 2.573; H 0.777 -1.098 2.631; H 0.426 -2.546 1.674"}}, "rates": {"method": "Transition-state theory for this one path, with no tunnelling or recrossing. It's capped where the step or its reverse would outrun the collisions of hard spheres 5 Å across. It's the forward rate alone, in the high-pressure limit, so a small molecule at a reactor's pressure can be far slower, and a surface far faster. The rates aren't checked against measurements, and an error of 10 kJ/mol changes one 8-fold at 300 °C. The methods share their entropies, whose error can be tenfold too, and isn't in the spread.", "200 °C": {"log10_of_the_rate_per_s": {"ωB97M-V": 6.3, "PBE0-D3(BJ)": 6.5, "r²SCAN-D4": 7.2, "ωB97M(2)": 5.9, "CCSD(T)": 5.9}, "spread_across_methods_in_powers_of_ten": 1.3, "in_ωB97M-V": {"set_by": "the saddle", "ΔH_kJ_per_mol": 61, "log10_of_the_prefactor_of_exp(−ΔH/RT)_per_s": 13.0}}, "300 °C": {"log10_of_the_rate_per_s": {"ωB97M-V": 7.6, "PBE0-D3(BJ)": 7.7, "r²SCAN-D4": 8.3, "ωB97M(2)": 7.2, "CCSD(T)": 7.2}, "spread_across_methods_in_powers_of_ten": 1.1, "in_ωB97M-V": {"set_by": "the saddle", "ΔH_kJ_per_mol": 61, "log10_of_the_prefactor_of_exp(−ΔH/RT)_per_s": 13.1}}, "400 °C": {"log10_of_the_rate_per_s": {"ωB97M-V": 8.4, "PBE0-D3(BJ)": 8.5, "r²SCAN-D4": 9.1, "ωB97M(2)": 8.1, "CCSD(T)": 8.1}, "spread_across_methods_in_powers_of_ten": 0.9, "in_ωB97M-V": {"set_by": "the saddle", "ΔH_kJ_per_mol": 61, "log10_of_the_prefactor_of_exp(−ΔH/RT)_per_s": 13.1}}}, "species": [{"species": "Y(iBu)3", "name": "triisobutylyttrium", "formula": "C12H27Y", "spin": "singlet", "starts_relaxed": {"by the learned potential": 64, "by DFT, until clearly higher": 2}, "in_PBE0-D3(BJ)": {"bonds_to_the_centre": [{"ligand": "iBu", "count": 2, "distances_Å": {"Y–C": 2.353}, "bond_order": 0.71, "relaxed_force_constant_N_per_m": 143, "ligand's_intrinsic_charge_e": -0.41}, {"ligand": "iBu", "count": 1, "distances_Å": {"Y–C": 2.342}, "bond_order": 0.72, "relaxed_force_constant_N_per_m": 145, "ligand's_intrinsic_charge_e": -0.36}], "angles_degrees": {"C–Y–C": [117, 118, 125]}, "centre's_charge_e": {"intrinsic": 1.16, "Bader": 1.95}, "dipole_moment_D": 0.38, "highest_filled_level_eV": -5.56, "orbital_gap_eV": 4.96, "zero_point_energy_kJ_per_mol": 939.7, "entropy_at_298_K_J_per_mol_K": 596, "strongest_harmonic_infrared_bands_[cm⁻¹,km/mol]": [[2549, 243], [2745, 87], [3033, 186], [3107, 91], [3116, 82]], "atoms_Å": "Y 0.000 0.000 0.000; C 1.985 3.396 -0.327; C 1.594 2.191 0.518; C 2.522 2.025 1.714; C 0.127 2.162 0.919; H 1.329 3.495 -1.195; H 1.885 4.306 0.268; H 3.017 3.329 -0.684; H 1.867 1.309 -0.151; H 2.439 2.900 2.362; H 2.252 1.147 2.305; H 3.566 1.918 1.408; H 0.010 2.328 1.992; H -0.451 2.927 0.390; C 1.102 -0.338 -2.737; C -0.153 0.523 -2.587; C -0.497 1.203 -3.907; C -1.279 -0.279 -1.942; H 1.447 -0.833 -1.810; H 1.949 0.235 -3.118; H 0.894 -1.159 -3.427; H 0.122 1.382 -1.917; H 0.330 1.813 -4.284; H -1.372 1.843 -3.788; H -0.736 0.446 -4.657; H -2.230 0.259 -2.013; H -1.388 -1.247 -2.439; C 0.334 -2.179 3.469; C 0.038 -1.645 2.073; C -1.201 -2.325 1.488; C 1.197 -1.705 1.083; H -0.514 -2.051 4.150; H 0.572 -3.243 3.410; H 1.198 -1.668 3.897; H -0.241 -0.570 2.264; H -2.073 -2.222 2.137; H -1.501 -1.960 0.489; H -0.993 -3.388 1.346; H 1.293 -2.716 0.676; H 2.139 -1.436 1.571"}}, {"species": "YH(iBu)2", "name": "hydridodiisobutylyttrium", "formula": "C8H19Y", "spin": "singlet", "starts_relaxed": {"by the learned potential": 32, "by DFT, until clearly higher": 3}, "in_PBE0-D3(BJ)": {"bonds_to_the_centre": [{"ligand": "H", "count": 1, "distances_Å": {"Y–H": 2.021}, "bond_order": 0.77, "relaxed_force_constant_N_per_m": 110, "ligand's_intrinsic_charge_e": -0.43}, {"ligand": "iBu", "count": 2, "distances_Å": {"Y–C": 2.33}, "bond_order": 0.72, "relaxed_force_constant_N_per_m": 149, "ligand's_intrinsic_charge_e": -0.36}], "angles_degrees": {"C–Y–C": [125], "C–Y–H": [117, 118]}, "centre's_charge_e": {"intrinsic": 1.15, "Bader": 1.96}, "dipole_moment_D": 2.21, "highest_filled_level_eV": -5.86, "orbital_gap_eV": 5.09, "zero_point_energy_kJ_per_mol": 638.9, "entropy_at_298_K_J_per_mol_K": 482, "strongest_harmonic_infrared_bands_[cm⁻¹,km/mol]": [[205, 216], [548, 199], [1380, 509], [2700, 107], [3036, 141]], "atoms_Å": "Y 0.000 0.000 0.000; H 0.656 1.505 1.178; C -0.257 0.522 -2.898; C -1.188 1.281 -1.950; C -1.972 2.344 -2.707; C -2.018 0.303 -1.125; H 0.376 -0.251 -2.422; H 0.417 1.190 -3.437; H -0.858 -0.031 -3.623; H -0.534 1.888 -1.261; H -1.316 3.048 -3.228; H -2.607 2.908 -2.023; H -2.618 1.865 -3.445; H -2.818 0.826 -0.592; H -2.464 -0.459 -1.770; C 1.668 -3.049 2.154; C 0.823 -2.127 1.285; C -0.635 -2.591 1.269; C 1.326 -1.909 -0.138; H 1.286 -3.116 3.177; H 1.676 -4.052 1.722; H 2.699 -2.694 2.194; H 0.852 -1.149 1.845; H -1.054 -2.669 2.273; H -1.329 -1.956 0.684; H -0.694 -3.569 0.786; H 1.077 -2.767 -0.768; H 2.412 -1.767 -0.149"}}, {"species": "Me2C=CH2", "name": "isobutene", "formula": "C4H8", "smiles": "C=C(C)C", "spin": "singlet"}], "run_times": ["search over shapes, conformers and spins, with the learned potential OrbMol-v2, 3 runs (12 to 40 atoms): 18 to 667 s each on 4 vCPUs (AMD EPYC, Intel Xeon).", "PBE0-D3(BJ) relaxations and vibrations, in the DFT code, 2 runs (28 to 40 atoms): 498 to 678 s each on 16 vCPUs (AMD EPYC).", "single points in four functionals, with PBE0's charges and bond orders, in the DFT code, 3 runs (28 to 40 atoms): 195 to 383 s each on 16 vCPUs (AMD EPYC).", "PBE0-D3(BJ) relaxations and vibrations, in the DFT code (12 atoms): 16 s on 4 vCPUs (AMD EPYC).", "single points in four functionals, with PBE0's charges and bond orders, in the DFT code (12 atoms): 53 s on 4 vCPUs (AMD EPYC).", "PBE0 single points without and with spin–orbit coupling, in the DFT code, 2 runs (40 atoms): 43 to 46 s each on 16 vCPUs (AMD EPYC).", "CCSD(T) in a triple-zeta basis, and MP2 in a quadruple-zeta one, in the DFT code, 3 runs (28 to 40 atoms): 29 to 85 s each on one H200.", "PBE0 single points without and with spin–orbit coupling, in the DFT code (28 atoms): 30 s on 8 vCPUs (AMD EPYC).", "PBE0 single points without and with spin–orbit coupling, in the DFT code (12 atoms): 4 s on 4 vCPUs (AMD EPYC).", "CCSD(T) in a triple-zeta basis, and MP2 in a quadruple-zeta one, in the DFT code (12 atoms): 16 s on 8 vCPUs (AMD EPYC).", "search for the saddle point, with the learned potential OrbMol-v2 (40 atoms): 1,503 s on 4 vCPUs (AMD EPYC).", "PBE0-D3(BJ) saddle search and vibrations, in the DFT code (40 atoms): 957 s on 16 vCPUs (AMD EPYC)."]}